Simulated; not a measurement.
{"formula": "C6H4Br2O", "space_group": "P2_1/c", "property": "Bader charges", "method": {"name": "r²SCAN+rVV10, with Bader's analysis of the density", "program": "our DFT code", "known_error": "In our tests on over 100 crystals, our DFT code's and VASP's mean charges of an element differed by 0.01 e in the median, and by about 0.3 e at most, in perchlorates, where our DFT code's match a calculation with all the electrons."}, "notes": ["Sites are numbered by element in the order of the structure's list, and are given only where an element's atoms differ by 0.05 e or more.", "A Bader charge is not an oxidation state: in a salt it's usually smaller, and in an alloy it also counts how the atoms share the space.", "Our own script averages the atoms' charges, and gives any maximum of the density on a bond between two like atoms of a non-metal or metalloid to those atoms.", "The remaining notes are on the crystal's structure and ground state.", "In a crystal of molecules, the gap in r²SCAN+rVV10 was typically 35 to 45% narrower than by G₀W₀ in our tests."], "structure": {"cell": {"a": 11.049, "b": 4.192, "c": 14.47, "beta": 92.24}, "sites": [["C", "4e", 0.1251, 0.0657, 0.101], ["C", "4e", 0.1557, 0.6088, 0.6804], ["C", "4e", 0.2106, 0.0903, 0.0339], ["C", "4e", 0.2688, 0.7523, 0.6934], ["C", "4e", 0.324, 0.5497, 0.5431], ["C", "4e", 0.3507, 0.7186, 0.6239], ["H", "4e", 0.0123, 0.0238, 0.2442], ["H", "4e", 0.0366, 0.1749, 0.0916], ["H", "4e", 0.2906, 0.6135, 0.2558], ["H", "4e", 0.3888, 0.5286, 0.4894], ["O", "4e", 0.0743, 0.6465, 0.7488], ["Br", "4e", 0.1691, 0.184, 0.4232], ["Br", "4e", 0.493, 0.0982, 0.3611]], "relaxed_in": "r²SCAN+rVV10", "starting_structure": "a measured one from the Crystallography Open Database"}, "values": {"mean_charges_e": {"C": 0.07, "H": 0.23, "O": -1.22, "Br": -0.07}, "charges_of_unlike_sites_e": {"C1": 0.03, "C2": 0.5, "C3": -0.1, "C4": 0.04, "C5": 0.07, "C6": -0.09, "H1": 0.64, "H2": 0.09, "H3": 0.1, "H4": 0.1}, "mean_basin_volumes_Å3": {"C": 10.3, "H": 5.2, "O": 15.0, "Br": 34.8}}, "ground_state": {"method": "r²SCAN+rVV10", "program": "our DFT code", "energy_above_hull_meV_per_atom": 237, "magnetic_order": "none"}, "run_times": {"this_property": ["Our DFT code, r²SCAN+rVV10 single point with Bader charges (52 atoms, 60 k-points): 25 s on 16 vCPUs (AMD EPYC)."]}}